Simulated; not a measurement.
{"material": "amorphous SiO₂/largely crystalline HfO₂ with an oxide layer of 75% Rb and 25% Ta", "family": "dipole layers between amorphous silica and largely crystalline hafnia", "design": {"dopant": "Ta", "codopant": "Rb", "share": 75}, "added_cations_1e14_per_cm2": {"Rb": 5.44, "Ta": 1.81}, "method": "Learned potentials made this structure. NEP89 quenched the two films, and PET-MAD relaxed them, and then, with every mass set to 25 u, melted the middle of the stack at 5000 K, held it at 3200 K for 4.5 ps, cooled it to 1400 K in 9 ps and then to 100 K, and relaxed it. r²SCAN at 500 eV (PAW, Γ point, dipole correction) then relaxed it for up to 12 steps, towards 0.12 eV/Å. Atoms tagged 0 stayed where the potentials put them, and those tagged 2 moved as one body. The undoped stacks' and crystalline oxides' values were calculated beforehand in the DFT code, with the same PAW files. A threshold shift is the vacuum step of a blank, which is the same stack with a layer of HfO₂, less this stack's.", "check_against_measurements": "This method missed its check: for six elements, differences between mean shifts were 0.32 V off, where 0.25 was allowed and predicting no change gives 0.44. That supports a large change's direction, and not its size. The other quantities are unchecked. No measured shift was compared for Rb.", "limits": "There is no silicon channel, gate metal or fixed charge, and the layer was put at the interface by hand. The potentials have no explicit long-range electrostatics. PET-MAD's energies favour large dipoles more than r²SCAN's do, so it probably exaggerates differences between layers. The slab's free faces can set its gap. The melt's height is fixed by an assumed volume for each oxide, which the added thickness mostly repeats.", "note": "This is one small glass. Its step scatters from glass to glass by 0.6 to 1.2 V, depending on the layer, so only the mean of many is a prediction. A state's shares are as the DFT code divides it among the atoms, and another division would give other shares.", "zero_of_the_shifts": "The blank only adds HfO₂ to HfO₂, which should shift nothing, yet its vacuum step lies 0.26 ± 0.05 V from that of the stack with no layer, for an unknown cause. So the zero of these shifts is unsure by about that much, and those from the blank were mostly more negative than the measured ones.", "threshold_shift_of_all_cells_V": {"mean": -1.514, "standard_error": 0.102, "cells": 122, "mean_from_the_stack_with_no_layer": -1.242}, "r2SCAN": {"vacuum_step_hafnia_less_silica_eV": -1.401, "slab_gap_eV": 3.283, "highest_filled_state_shares": {"O": 0.93, "Si": 0.04, "Hf": 0.0, "Ta": 0.0, "Rb": 0.03}, "lowest_empty_state_shares": {"O": 0.37, "Si": 0.01, "Hf": 0.16, "Ta": 0.44, "Rb": 0.02}, "threshold_shift_V": -0.424, "largest_force_left_eV_per_angstrom": 0.077, "dopants": {"Rb": {"effective_coordination_number": 5.54, "oxygen_bond_angstrom": 2.981, "share_of_its_oxygens_on_Si": 0.64, "share_of_its_oxygens_on_Hf": 0.32}, "Ta": {"effective_coordination_number": 4.66, "oxygen_bond_angstrom": 1.917, "share_of_its_oxygens_on_Si": 0.22, "share_of_its_oxygens_on_Hf": 0.56}}, "Si_O_Si_bridges": 45, "oxygens_on_one_Si": 6, "O_O_bonds": 0}, "structure_from_the_learned_potentials": {"cell_angstrom": [10.5, 10.5, 29.0], "elements": "O Si O O O O O O Si Si O O O Si O O O Si O O Si O O O Si Si O Si Si Si Si O O O O O O Si Si O Si O Si O O O O O Si Si O O O Si O O O Si O O Si O Si O O Si Si O O O O O Hf O O O Hf O O O O O O O O O Hf O Hf O O O O O O O Hf O O O O O Hf O Hf O O O Hf O Hf Hf Hf O O O Hf O Hf Hf O O O Hf Hf O Hf O Hf O O Hf O O O Hf O Hf Hf Hf O Hf O O Ta Rb O O O Rb Rb O O O Rb O Rb O Ta Rb", "tags": "1100001100011111010100011011000110001000100101011100010010010101011010002121112222112222121221221112211112122222121211112112212221221111121221111111111111111111", "positions_angstrom": [[8.508, 10.313, 11.749], [0.917, 0.951, 9.129], [7.84, 9.416, 5.508], [8.157, 5.403, 7.297], [1.144, 0.239, 5.754], [3.814, 4.537, 5.495], [5.447, 8.866, 12.312], [6.814, 1.18, 9.732], [5.002, 1.686, 6.03], [2.759, 5.348, 6.457], [5.724, 2.92, 5.284], [3.816, 4.592, 11.712], [4.728, 10.471, 9.709], [5.118, 9.189, 10.681], [8.475, 2.402, 11.307], [5.937, 6.102, 12.308], [7.448, 3.324, 8.805], [1.461, 1.477, 11.944], [1.737, 1.59, 7.876], [2.321, 0.084, 12.1], [8.158, 5.497, 5.669], [0.932, 2.723, 5.556], [3.029, 6.828, 5.876], [9.287, 4.944, 9.648], [8.148, 8.945, 10.972], [9.995, 9.21, 8.56], [9.393, 8.627, 9.974], [8.859, 1.266, 12.456], [6.322, 9.556, 6.074], [4.019, 7.942, 6.492], [8.679, 4.283, 8.347], [5.237, 5.706, 9.852], [0.019, 1.371, 12.699], [1.177, 5.092, 6.356], [6.14, 9.698, 7.691], [0.122, 8.522, 5.511], [1.653, 10.154, 9.763], [4.744, 5.787, 8.354], [5.435, 4.437, 5.738], [9.903, 0.354, 8.609], [5.327, 4.963, 11.293], [5.652, 0.36, 5.413], [0.051, 3.935, 6.134], [1.548, 4.932, 13.131], [9.838, 3.474, 7.529], [6.213, 3.607, 11.126], [8.956, 8.503, 7.547], [1.194, 8.176, 11.603], [2.139, 9.283, 11.048], [7.265, 2.658, 10.252], [4.578, 7.365, 7.928], [5.369, 8.294, 5.66], [9.338, 4.465, 5.18], [6.389, 7.602, 12.837], [8.583, 6.984, 5.269], [2.973, 9.179, 6.401], [1.049, 1.966, 10.413], [1.333, 9.26, 6.358], [5.412, 1.902, 7.575], [3.944, 4.105, 14.234], [9.041, 8.372, 5.925], [3.064, 2.746, 16.364], [1.845, 1.586, 6.257], [6.683, 8.868, 10.189], [5.596, 4.886, 7.301], [2.856, 4.087, 12.964], [5.795, 0.587, 8.61], [3.397, 1.702, 5.847], [7.91, 7.839, 12.2], [3.217, 5.222, 8.04], [0.969, 8.95, 7.915], [6.674, 5.241, 5.04], [6.437, 7.731, 23.534], [3.948, 9.466, 20.267], [10.393, 5.992, 23.907], [4.174, 5.963, 20.303], [7.959, 9.623, 18.569], [1.367, 2.417, 20.032], [2.335, 9.488, 23.954], [5.14, 9.48, 23.904], [2.654, 4.233, 22.13], [10.434, 4.244, 21.944], [7.0, 4.159, 18.242], [9.443, 3.923, 18.379], [2.336, 5.982, 23.948], [7.91, 0.734, 22.143], [6.436, 0.731, 23.53], [7.582, 9.484, 23.96], [0.283, 4.123, 19.862], [10.44, 0.735, 21.947], [5.138, 5.962, 16.202], [10.386, 2.495, 23.898], [2.66, 0.733, 22.139], [4.368, 8.101, 18.021], [5.19, 7.725, 21.945], [7.912, 7.738, 22.15], [0.077, 7.889, 19.834], [4.046, 2.54, 20.165], [6.482, 9.384, 19.879], [5.183, 4.23, 21.938], [2.33, 2.487, 23.949], [6.795, 0.874, 18.282], [5.392, 0.781, 19.796], [9.856, 5.976, 16.923], [2.808, 2.432, 18.446], [10.442, 7.749, 21.954], [1.555, 4.112, 18.164], [7.906, 4.239, 22.137], [3.774, 5.982, 22.421], [7.577, 2.484, 23.949], [9.024, 5.988, 22.433], [1.186, 4.236, 23.527], [1.173, 6.061, 17.539], [5.189, 0.727, 21.943], [1.038, 6.081, 19.619], [5.139, 5.976, 23.899], [5.211, 7.681, 19.84], [1.319, 9.495, 20.062], [8.387, 5.752, 18.432], [5.429, 4.341, 19.691], [5.135, 2.483, 23.896], [9.166, 5.827, 20.266], [1.411, 8.043, 17.981], [1.192, 7.738, 23.537], [1.186, 0.737, 23.532], [9.016, 7.831, 18.52], [3.775, 9.484, 22.426], [7.582, 5.981, 23.958], [9.02, 2.488, 22.424], [9.29, 0.744, 18.277], [10.392, 9.496, 23.918], [3.77, 2.484, 22.419], [9.318, 2.401, 20.353], [6.551, 6.324, 19.296], [9.266, 9.592, 20.303], [2.76, 9.543, 18.571], [4.194, 8.959, 15.497], [6.432, 4.232, 23.526], [0.196, 0.733, 19.791], [9.028, 9.488, 22.438], [2.66, 7.736, 22.142], [7.997, 2.454, 18.804], [4.298, 4.084, 18.05], [6.535, 2.553, 20.172], [3.829, 4.486, 16.123], [1.308, 5.829, 10.089], [1.578, 0.7, 18.172], [8.193, 1.421, 13.868], [2.469, 2.507, 12.694], [0.175, 2.896, 15.43], [4.676, 0.99, 14.309], [6.95, 8.754, 16.977], [2.409, 5.653, 16.017], [3.61, 8.546, 10.712], [8.783, 9.302, 14.78], [6.42, 7.663, 14.438], [2.558, 7.445, 13.767], [4.062, 0.686, 18.295], [5.419, 7.888, 16.228], [9.257, 5.142, 12.269]]}, "structure_after_r2SCAN": {"cell_angstrom": [10.5, 10.5, 29.0], "elements": "O Si O O O O O O Si Si O O O Si O O O Si O O Si O O O Si Si O Si Si Si Si O O O O O O Si Si O Si O Si O O O O O Si Si O O O Si O O O Si O O Si O Si O O Si Si O O O O O Hf O O O Hf O O O O O O O O O Hf O Hf O O O O O O O Hf O O O O O Hf O Hf O O O Hf O Hf Hf Hf O O O Hf O Hf Hf O O O Hf Hf O Hf O Hf O O Hf O O O Hf O Hf Hf Hf O Hf O O Ta Rb O O O Rb Rb O O O Rb O Rb O Ta Rb", "tags": "1100001100011111010100011011000110001000100101011100010010010101011010002121112222112222121221221112211112122222121211112112212221221111121221111111111111111111", "positions_angstrom": [[8.416, 10.238, 11.768], [0.92, 0.939, 9.113], [7.84, 9.416, 5.508], [8.157, 5.403, 7.297], [1.144, 0.239, 5.754], [3.814, 4.537, 5.495], [5.426, 8.797, 12.235], [6.865, 1.149, 9.691], [5.002, 1.686, 6.03], [2.759, 5.348, 6.457], [5.724, 2.92, 5.284], [3.795, 4.442, 11.553], [4.749, 10.491, 9.726], [5.116, 9.149, 10.615], [8.49, 2.329, 11.303], [5.854, 6.023, 12.284], [7.448, 3.324, 8.805], [1.429, 1.354, 11.92], [1.737, 1.59, 7.876], [2.282, -0.042, 12.057], [8.158, 5.497, 5.669], [0.932, 2.723, 5.556], [3.029, 6.828, 5.876], [9.259, 4.926, 9.665], [8.111, 8.888, 10.934], [9.995, 9.21, 8.56], [9.381, 8.632, 9.964], [8.833, 1.182, 12.448], [6.322, 9.556, 6.074], [4.019, 7.942, 6.492], [8.679, 4.283, 8.347], [5.274, 5.678, 9.832], [-0.006, 1.217, 12.681], [1.177, 5.092, 6.356], [6.14, 9.698, 7.691], [0.122, 8.522, 5.511], [1.749, 10.179, 9.683], [4.744, 5.787, 8.354], [5.435, 4.437, 5.738], [9.903, 0.354, 8.609], [5.312, 4.883, 11.24], [5.652, 0.36, 5.413], [0.051, 3.935, 6.134], [1.516, 4.826, 12.902], [9.838, 3.474, 7.529], [6.243, 3.556, 11.12], [8.956, 8.503, 7.547], [1.182, 8.097, 11.397], [2.148, 9.22, 10.927], [7.296, 2.622, 10.237], [4.578, 7.365, 7.928], [5.369, 8.294, 5.66], [9.338, 4.465, 5.18], [6.35, 7.522, 12.756], [8.583, 6.984, 5.269], [2.973, 9.179, 6.401], [1.0, 1.912, 10.422], [1.333, 9.26, 6.358], [5.412, 1.902, 7.575], [3.921, 4.04, 14.058], [9.041, 8.372, 5.925], [2.809, 2.72, 16.125], [1.845, 1.586, 6.257], [6.669, 8.819, 10.121], [5.596, 4.886, 7.301], [2.821, 3.969, 12.806], [5.8, 0.588, 8.6], [3.397, 1.702, 5.847], [7.868, 7.739, 12.117], [3.217, 5.222, 8.04], [0.969, 8.95, 7.915], [6.674, 5.241, 5.04], [6.218, 7.697, 23.262], [3.723, 9.44, 20.004], [10.175, 5.959, 23.636], [3.96, 5.929, 20.033], [7.741, 9.602, 18.347], [1.14, 2.394, 19.762], [2.116, 9.455, 23.683], [4.921, 9.446, 23.632], [2.435, 4.2, 21.859], [10.216, 4.21, 21.672], [6.775, 4.139, 17.989], [9.222, 3.893, 18.091], [2.117, 5.949, 23.677], [7.691, 0.7, 21.872], [6.217, 0.698, 23.259], [7.363, 9.451, 23.689], [0.051, 4.107, 19.582], [10.222, 0.702, 21.676], [4.919, 5.944, 16.015], [10.167, 2.462, 23.626], [2.441, 0.7, 21.868], [4.131, 8.087, 17.773], [4.972, 7.692, 21.674], [7.694, 7.705, 21.878], [-0.134, 7.868, 19.562], [3.824, 2.504, 19.916], [6.258, 9.357, 19.64], [4.964, 4.196, 21.666], [2.111, 2.454, 23.678], [6.568, 0.84, 18.036], [5.167, 0.75, 19.534], [9.655, 5.968, 16.654], [2.586, 2.402, 18.199], [10.224, 7.716, 21.683], [1.346, 4.107, 17.92], [7.688, 4.206, 21.866], [3.555, 5.949, 22.149], [7.358, 2.451, 23.678], [8.806, 5.955, 22.162], [0.967, 4.203, 23.256], [0.971, 6.046, 17.258], [4.97, 0.693, 21.671], [0.81, 6.067, 19.34], [4.92, 5.942, 23.628], [4.993, 7.652, 19.579], [1.1, 9.474, 19.794], [8.167, 5.73, 18.147], [5.224, 4.318, 19.443], [4.916, 2.45, 23.625], [8.937, 5.772, 19.985], [1.191, 8.03, 17.696], [0.973, 7.705, 23.266], [0.968, 0.704, 23.26], [8.803, 7.803, 18.271], [3.557, 9.45, 22.154], [7.363, 5.948, 23.687], [8.801, 2.455, 22.152], [9.069, 0.719, 18.008], [10.173, 9.463, 23.647], [3.552, 2.45, 22.148], [9.094, 2.377, 20.078], [6.337, 6.318, 19.019], [9.052, 9.57, 20.041], [2.533, 9.523, 18.314], [4.066, 8.916, 15.208], [6.213, 4.199, 23.254], [-0.026, 0.715, 19.519], [8.81, 9.455, 22.166], [2.442, 7.702, 21.871], [7.765, 2.432, 18.537], [4.096, 4.011, 17.815], [6.318, 2.523, 19.913], [3.63, 4.439, 15.911], [1.28, 5.711, 10.017], [1.344, 0.677, 17.895], [8.189, 1.363, 13.868], [2.458, 2.377, 12.641], [-0.058, 2.631, 15.414], [4.704, 0.938, 14.174], [6.748, 8.724, 16.787], [2.209, 5.6, 15.75], [3.621, 8.493, 10.593], [8.834, 9.129, 14.729], [6.387, 7.589, 14.35], [2.638, 7.3, 13.464], [3.839, 0.659, 18.032], [5.234, 7.855, 16.03], [9.249, 5.078, 12.288]]}, "run_times": ["melt and quench of 2 cells with the learned potential PET-MAD, 64 runs (160 atoms): 2,483 to 6,581 s each on 4 vCPUs (AMD EPYC, Intel Xeon).", "r²SCAN relaxation, 122 runs (160 atoms): 119 to 1,539 s each on 16 vCPUs (AMD EPYC, Intel Xeon).", "HSE06 single point, 3 runs (160 atoms): 380 to 467 s each on 16 vCPUs (AMD EPYC)."]}